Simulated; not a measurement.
{"formula": "PtSb2", "space_group": "Pa-3", "property": "the elastic constants, and the bulk, shear and Young's moduli", "method": {"name": "small strains, starting from the crystal as relaxed in revPBE", "program": "our DFT code", "run_in": "revPBE", "as_run": ["Our DFT code strained the relaxed crystal, in revPBE."], "in_general": "The cell is strained slightly along each independent direction, its atoms are relaxed, and the elastic constants are read from the stresses, in the ground state's own method and magnetic order. The moduli are Hill's means for a dense polycrystal at 0 K. They say how a perfect crystal gives at first, and nothing of when it yields or breaks. Our DFT code, VASP or ABINIT gives the forces and stresses, and our own scripts fit the constants to them. Outside our DFT code they also relax the atoms, and they correct VASP's stress for its cutoff."}, "notes": ["Our DFT code strained the relaxed crystal, in revPBE."], "structure": {"cell": {"a": 6.584}, "sites": [["Pt", "4a", 0, 0, 0], ["Sb", "8c", 0.3749, 0.3749, 0.3749]], "relaxed_in": "revPBE", "starting_structure": "a measured one from the Crystallography Open Database"}, "values": {"bulk_modulus_in_GPa": 99, "shear_modulus_in_GPa": 54, "Young's_modulus_in_GPa": 136}, "notes_on_the_results": {"notes": ["Elastic constants in GPa (atoms relaxed under strains of about 2%): C₁₁ = 200, C₁₂ = 48.1, C₄₄ = 42.3.", "A polycrystal, by Hill's mean: bulk modulus 98.9 GPa, shear modulus 53.7 GPa, Young's modulus 136 GPa, Poisson's ratio 0.27."]}, "run_times": {"this_calculation": ["Our DFT code, revPBE relaxation in a fixed cell for the elastic constants, 2 runs (12 atoms, 11×11×11 k-mesh, 4 steps): 2.9 to 3.1 min each on 16 vCPUs (Intel Xeon)."]}}